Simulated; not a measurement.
{"formula": "FrK2F3", "space_group": "P-3m1", "property": "refractive index and optical absorption", "method": {"name": "r²SCAN by independent particles, moved to HSE06's gap, without excitons, local fields, phonons or spin–orbit coupling", "program": "dft", "known_error": "In our tests on 54 crystals with direct gaps over 1.2 eV, it missed the refractive index measured below the gap by 3% on average, while Abbe numbers were about a quarter too high, and absorption near the edge was often only half the measured."}, "notes": ["The onsets rest on HSE06's gap, which is too narrow in such halides, and leave out excitons, which lower a real edge and so take back part of that error. In our tests on five, that gap lay from 1.5 eV under the measured edge of absorption to 0.3 above it.", "The remaining notes are on the crystal's structure and ground state.", "Nearly all the compounds of Fr from which the hull is built are copies of like elements' compounds, so a missing competing phase is likelier than usual.", "The gap of a halide in r²SCAN is typically 25 to 35% too narrow, by our tests.", "With spin–orbit coupling a gap in r²SCAN is usually too narrow, so it needn't be nearer the real one than the gap without."], "caution": "Some of these results are doubtful; see the notes after them.", "values": {"refractive_index_at_long_wavelengths": 1.49, "electronic_permittivity": 2.22, "refractive_index_at_589_nm": 1.5, "refractive_index_at_589_nm_by_polarisation": {"across c": 1.5, "along c": 1.49}, "birefringence_at_long_wavelengths": 0.014, "birefringence_at_589_nm": 0.014, "abbe_number": 79, "onset_of_direct_absorption_at_1_per_μm_eV": 7.31, "onset_above_band_gap_eV": 0.19, "onset_of_direct_absorption_at_10_per_μm_eV": 8.32, "direct_absorption_at_589_nm_per_μm": 0, "efficiency_of_an_ideal_solar_cell_0.5_μm_thick_by_direct_absorption_percent": 0.0}, "structure": {"cell": {"a": 3.969, "c": 9.686}, "sites": [["Fr", "1a", 0, 0, 0], ["K", "2d", "1/3", "2/3", 0.351], ["F", "1b", 0, 0, 0.5], ["F", "2d", "1/3", "2/3", 0.7983]], "relaxed_in": "r²SCAN", "starting_structure": "a guess, made by putting other elements into another crystal's structure, with its cell estimated from like compounds, by learned potentials and a fit to DFT's volumes"}, "ground_state": {"method": "r²SCAN", "program": "dft", "energy_above_hull_meV_per_atom": 30, "magnetic_order": "none"}, "notes_on_the_results": {"notes": ["Every transition is moved up by 1.14 eV, which makes the least direct gap 7.21 eV, as in HSE06. The band gap in HSE06 is 7.12 eV, and without phonons nothing is absorbed between the two.", "The transition across r²SCAN's least direct gap, at Γ, is allowed: its Kane energy 2|p|²/m is 1.33 eV, as a mean over polarisations (0.00 across c and 4.0 along c). Another strong transition lies only 0.11 eV higher, and isn't counted.", "Some polarisation reaches 1 per μm at 7.23 eV, and at 7.34 eV all of them do, a spread of 0.11 eV. By axis, it is first reached at 7.34 eV across c and 7.23 eV along c.", "Up to 14 eV, the mean ε₂, smoothed by 0.1 eV, has peaks of 1.9 at 10.5 eV and 3.1 at 12.2 eV.", "Spin–orbit coupling, which is left out, narrows the least direct gap by 0.10 eV, and may move the onsets by as much."]}, "run_times": {"this_property": ["HSE06 single point with band energies (6 atoms, 50 k-points, bands at 4 k-points): 8 s on 16 vCPUs (Intel Xeon).", "r²SCAN single point with independent-particle optics, 2 runs (6 atoms, 144 k-points): 10 s (1 k-point for the optics, 17 empty bands) and 5.8 min (28 empty bands, k·p interpolation between the k-points) on 4 vCPUs (Intel Xeon).", "Together these used 26 vCPU-minutes."]}}